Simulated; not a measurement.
{"formula": "RbCoTeO6", "space_group": "P312", "property": "orbital make-up of the electronic states", "method": {"name": "r²SCAN+U (U = 2.3 eV on Co), with Löwdin's projections of the states", "program": "our DFT code", "known_error": "In our tests on eleven compounds of Cr to Ni, VASP's U, which acts on other orbitals than our DFT code's, gave the d states 1 to 9 points more of the valence edge, in one made the lowest empty state another band's, and moved the d states' centre up by up to 0.4 eV and the anion's p down by up to 0.6 in the five where those were compared, while another choice of orbitals often changes a share by 10 to 60% of itself."}, "notes": ["Our DFT code projects the states on free atoms' orbitals, made orthogonal by Löwdin's method, and our own script averages over energy, so counts and shares are approximate.", "A shell's centre is the mean energy of the middle 80% of its filled states, over all its element's atoms, and its marks are the means around their 10% and 90% points. Its count includes its share of the bonds, so a formally empty shell has one too.", "What a shell has below the lowest energy that is counted, as in the 2s bands of N, O and F, is left out, so its count can be short.", "Energies are from the valence-band top, and states are counted down to −12 eV, or −17 for Rb 4p and Te 5s. A shell may have gaps between its marks, so its centre is a mean and needn't be a level. Weight in a distant band can pull a mark far out, and the centre too.", "The U lowers the filled states of the shell that it acts on and raises the empty ones, so these figures depend on its size.", "The shares of the highest filled and the lowest empty state are means over any states that are degenerate with them. Those within 0.3 eV can differ, since a flatter band nearby can outweigh that state.", "The rest of the states lies in shells that aren't named, such as most elements' outer s, or in no orbital, as between the atoms. Most metals' empty p shells aren't projected on, so their neighbours' counts and shares take in part of that weight.", "These states are calculated without spin–orbit coupling, which would split Rb 4p and Te 5p.", "The remaining notes are on the crystal's structure and ground state.", "In our tests on oxides, the gap in r²SCAN with a U missed measured ones by 0.5 eV on average, and was about as often too wide as too narrow.", "r²SCAN+U can choose the wrong magnetic order, or give one to a crystal that really has none."], "caution": "The crystal's structure or ground state is in some doubt; see the notes after the results.", "values": {"filled_shells": {"Rb 4p": {"electrons_per_atom": 6.0, "centre_eV": -7.82, "lower_mark_eV": -7.9, "upper_mark_eV": -7.5}, "Co 3d": {"electrons_per_atom": 6.8, "centre_eV": -4.29, "lower_mark_eV": -6.2, "upper_mark_eV": -1.3}, "Te 5s": {"electrons_per_atom": 0.7, "centre_eV": -8.98, "lower_mark_eV": -9.4, "upper_mark_eV": -6.7}, "Te 5p": {"electrons_per_atom": 1.2, "centre_eV": -4.86, "lower_mark_eV": -6.1, "upper_mark_eV": -2.5}, "O 2p": {"electrons_per_atom": 4.9, "centre_eV": -2.23, "lower_mark_eV": -5.5, "upper_mark_eV": -0.5}}, "shares_within_0.3_eV_of_the_valence_band_top_percent": {"O 2p": 78, "Co 3d": 20, "the rest": 1}, "shares_within_0.3_eV_of_the_conduction_band_bottom_percent": {"Co 3d": 62, "O 2p": 36, "Te 5p": 1, "the rest": 2}, "shares_of_the_highest_filled_state_percent": {"O 2p": 82, "Co 3d": 17, "the rest": 1}, "shares_of_the_lowest_empty_state_percent": {"Co 3d": 71, "O 2p": 27, "the rest": 3}, "other_spins_edge_below_the_valence_band_top_eV": 0.36, "other_spins_edge_above_the_conduction_band_bottom_eV": 0.39, "top_and_bottom_have_opposite_spins": false}, "structure": {"cell": {"a": 5.035, "c": 6.378}, "sites": [["Rb", "1a", 0, 0, 0], ["Co", "1d", "1/3", "2/3", 0.5], ["Te", "1f", "2/3", "1/3", 0.5], ["O", "6l", 0.0113, 0.3947, 0.3312]], "relaxed_in": "r²SCAN+U (U = 2.3 eV on Co)", "starting_structure": "a calculated one from the Alexandria database"}, "ground_state": {"method": "r²SCAN+U", "program": "our DFT code", "energy_above_hull_meV_per_atom": 104, "magnetic_order": "ferromagnetic", "kind_of_order_is_decided_in_this_method": false}, "notes_on_the_results": {"notes": ["The highest energy at which Rb 4p holds most of the states is −7.67 eV, and the next band begins 1.15 eV above that.", "The remaining notes are on the crystal's structure and ground state.", "The magnetic order is undecided, since the lowest states are too close to rank with confidence.", "The gap depends on the order: in r²SCAN+U and on the same k-points, another state, with opposed spins and no net moment, has a gap that is 0.06 eV wider.", "The electrons with a U may settle in several states, and this is the lowest that a search found in this cell."]}, "run_times": {"this_property": ["Our DFT code, r²SCAN+U single point with density of states (9 atoms, 144 k-points, 1,521-point k-mesh for the density of states, spin-polarised): 30 s on 16 vCPUs (Intel Xeon)."]}}